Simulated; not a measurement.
{"property": "energy of a planar fault", "host": "SiC", "host_structure": "zinc-blende", "fault": "antiphase boundary on (1 1 0)", "condition": "−3% of normal strain", "series": ["The antiphase boundary on (1 1 0) in zinc-blende SiC, by normal strain"], "definition": "The energy is the excess over the perfect crystal, for each unit of the fault's area. The two elements change places across the boundary, so that as built like atoms bond, as many of each. As it relaxed, its two sides moved 0.4 Å sideways from the ideal structure's. The strain lies along the normal, with the plane's lattice held, and the crystal free to shear. Every functional's energy is at r²SCAN's constant normal stress, and counts the work done against that, which is most of the strain's effect, so their agreement on it says little.", "method": "r²SCAN, with plane waves and PAW, in a periodic cell of 76 atoms with no vacuum, and two boundaries in its 57 Å. Its structure was searched for in the unstrained neutral crystal. The learned potential PET-MAD relaxed 4 shaken starts, and 4 in cells doubled in the plane. r²SCAN relaxed the ideal structure, the potential's lowest and a shake of the best, with the atoms and the cell's third vector free. No atom was added or removed. The best was then shaken and relaxed again with the normal strain, so a quite different form that this favours would be missed. The plane waves faded out smoothly about a cutoff of 390 eV, with Gaussian smearing of 0.01 eV, and energies are taken to zero width. It was relaxed on 9×6×1 k-points, and its energy is on 15×11×1. The DFT code's search for lower electronic states ran on each final structure, and included magnetic ones. HSE06, PBEsol and LDA repeated it as single points on r²SCAN's structures, at 390, 390 and 390 eV. The structures were scaled by 1.000 for PBEsol and 0.994 for LDA, which brings the pure host to that functional's own volume. HSE06 took the coarser mesh, and its energies add r²SCAN's change from that to the finer one. TASK gave band edges alone. There is no spin–orbit coupling, and no vibration or temperature. Neighbours are listed out to 2.30 Å, or to 1.22 times the nearest one's distance if that is more.", "known_errors": "Boundaries of this sort haven't been checked against measurements. Cells half as long again moved 14 faults' energies by 1.2 mJ/m² (0.5%) on average, and at most by 9 (2.5%). A search with about three times the starts changed none of 19 boundaries drawn at random. The effect of strain or of carriers hasn't been checked against measurements.", "fault_energy_mJ_per_m2": {"r2SCAN": 2409, "HSE06": 2317, "PBEsol": 2140, "LDA": 2205}, "agreement": "The methods agree on the sign. They span 269, or 12% of their mean size.", "band_edges": {"about": "These are one-electron levels of the repeated cell, with no exciton. Each shift is from the perfect crystal's edge, aligned by the atoms' potentials midway between faults, and a narrowing over the gap means that the bands overlap. r²SCAN looked for the edges at the crystal's valleys and along lines of the plane's zone, and the other functionals took its best k-points, which are in the cell's first two reciprocal vectors. A share is a level's within 4 Å of a fault's middle, where 32% of the atoms lie. A level that the fault binds weakly or repels depends on the faults' spacing. A shift away from the gap comes from the repetition, and a lone fault has none. Against 12 measured falls of an exciton's energy at stacking faults, HSE06's narrowing had a median error of 23% (0.03 eV). It was within 15% for six of seven faults in 4H-SiC and 78% too large for the (4,1) fault, and 31 to 52% too small in GaN, ZnO and GaAs. Other boundaries' levels weren't checked. Cells half as long again moved five narrowings by 0.02 eV (14%) on average, and more than doubled 3C-SiC's, which is polar.", "HSE06": {"perfect_gap_eV": 1.952, "narrowing_eV": 0.803, "last_filled_level": {"shift_eV": 0.843, "share_near_a_fault": 0.9, "k_in_the_plane": [0.0, 0.0]}, "first_empty_level": {"shift_eV": 0.039, "share_near_a_fault": 0.28, "k_in_the_plane": [0.5, 0.0]}}, "r2SCAN": {"perfect_gap_eV": 1.44, "narrowing_eV": 0.794, "last_filled_level": {"shift_eV": 0.828, "share_near_a_fault": 0.9, "k_in_the_plane": [0.0, 0.0]}, "first_empty_level": {"shift_eV": 0.034, "share_near_a_fault": 0.29, "k_in_the_plane": [0.5, 0.0]}}, "TASK": {"perfect_gap_eV": 1.686, "narrowing_eV": 0.921, "last_filled_level": {"shift_eV": 0.961, "share_near_a_fault": 0.91, "k_in_the_plane": [0.0, 0.0]}, "first_empty_level": {"shift_eV": 0.04, "share_near_a_fault": 0.28, "k_in_the_plane": [0.5, 0.0]}}, "agreement_on_the_narrowing": "The methods agree on the sign. They span 0.127, or 15% of their mean size."}, "at_the_fault_r2SCAN": {"energy_for_each_cell_of_the_plane_meV": 2017.8, "area_of_that_cell_ang2": 13.42, "on_the_coarser_mesh_mJ_per_m2": 2409, "expansion_along_the_normal_ang": 0.077, "nearest_inequivalent_atoms": [{"element": "C", "height_ang": -5.28, "neighbours_ang": "2 Si at 1.852, 2 Si at 1.878"}, {"element": "Si", "height_ang": -5.26, "neighbours_ang": "1 C at 1.860, 1 C at 1.868, 2 C at 1.878"}, {"element": "Si", "height_ang": -3.79, "neighbours_ang": "1 C at 1.838, 1 C at 1.852, 2 C at 1.878"}, {"element": "C", "height_ang": -3.75, "neighbours_ang": "2 Si at 1.868, 2 Si at 1.878"}, {"element": "C", "height_ang": -2.32, "neighbours_ang": "1 Si at 1.838, 1 Si at 1.845, 2 Si at 1.875"}, {"element": "Si", "height_ang": -2.25, "neighbours_ang": "1 C at 1.868, 2 C at 1.875, 1 C at 1.884"}, {"element": "Si", "height_ang": -0.85, "neighbours_ang": "1 C at 1.845, 2 C at 1.887, 1 Si at 2.252"}, {"element": "C", "height_ang": -0.72, "neighbours_ang": "1 C at 1.605, 3 Si at 1.886"}]}, "perfect_crystal_r2SCAN": {"space_group": "F-43m (216)", "unstrained_cell_to_which_the_indices_refer": {"a_ang": 4.356, "b_ang": 4.356, "c_ang": 4.356, "alpha": 90.0, "beta": 90.0, "gamma": 90.0}, "bulk_modulus_at_fixed_shape_and_sites_GPa": 227, "unstrained_gap_eV": 1.72, "stress_xx_yy_zz_GPa_tension_positive": [-0.4, -4.3, -17.4], "atoms": [{"element": "Si", "neighbours_ang": "2 C at 1.857, 2 C at 1.879", "bader_charge_e": 2.92}, {"element": "C", "neighbours_ang": "2 Si at 1.857, 2 Si at 1.879", "bader_charge_e": -2.92}]}, "structure_r2SCAN": {"space_group": "Pmma (51)", "cell_ang": [[3.08, 0.0, 0.0], [0.0, 4.356, 0.0], [0.0, 0.0, 56.926]], "atoms_ang": ["Si 1.540 2.376 0.671", "C 0.000 3.452 0.671", "Si 0.000 0.198 2.166", "C 1.540 1.274 2.164", "Si 1.540 2.376 3.658", "C 0.000 3.452 3.661", "Si 0.000 0.198 5.156", "C 1.540 1.273 5.150", "Si 1.540 2.375 6.643", "C 0.000 3.452 6.653", "Si 0.000 0.199 8.150", "C 1.540 1.273 8.131", "Si 1.540 2.377 9.618", "C 0.000 3.451 9.656", "Si 0.000 0.205 11.158", "C 1.540 1.271 11.086", "Si 1.540 2.377 12.562", "C 0.000 3.461 12.688", "C 0.000 -0.191 14.129", "Si 1.540 0.892 14.255", "C 1.540 1.998 15.731", "Si 0.000 3.065 15.659", "C 0.000 -0.181 17.161", "Si 1.540 0.892 17.199", "C 1.540 1.996 18.686", "Si 0.000 3.070 18.667", "C 0.000 -0.182 20.164", "Si 1.540 0.894 20.174", "C 1.540 1.996 21.667", "Si 0.000 3.071 21.661", "C 0.000 -0.182 23.156", "Si 1.540 0.894 23.159", "C 1.540 1.996 24.653", "Si 0.000 3.072 24.651", "C 0.000 -0.182 26.146", "Si 1.540 0.894 26.146", "C 1.540 1.996 27.640", "Si 0.000 3.072 27.640", "C 0.000 -0.182 29.134", "Si 1.540 0.894 29.134", "C 1.540 1.996 30.627", "Si 0.000 3.072 30.629", "C 0.000 -0.182 32.124", "Si 1.540 0.894 32.121", "C 1.540 1.996 33.613", "Si 0.000 3.071 33.619", "C 0.000 -0.182 35.116", "Si 1.540 0.894 35.106", "C 1.540 1.996 36.594", "Si 0.000 3.070 36.613", "C 0.000 -0.181 38.119", "Si 1.540 0.892 38.081", "C 1.540 1.998 39.549", "Si 0.000 3.065 39.621", "C 0.000 -0.191 41.151", "Si 1.540 0.892 41.025", "Si 1.540 2.377 42.718", "C 0.000 3.461 42.592", "Si 0.000 0.205 44.122", "C 1.540 1.271 44.194", "Si 1.540 2.377 45.662", "C 0.000 3.451 45.624", "Si 0.000 0.199 47.130", "C 1.540 1.273 47.149", "Si 1.540 2.375 48.637", "C 0.000 3.452 48.627", "Si 0.000 0.198 50.124", "C 1.540 1.273 50.130", "Si 1.540 2.376 51.622", "C 0.000 3.452 51.619", "Si 0.000 0.198 53.114", "C 1.540 1.274 53.116", "Si 1.540 2.376 54.609", "C 0.000 3.452 54.609", "Si 0.000 0.198 56.103", "C 1.540 1.274 56.103"]}, "run_times": ["r²SCAN relaxation of the perfect crystal, in the DFT code (2 atoms): 8 s on 8 vCPUs (AMD EPYC).", "a search of a boundary's structures on the learned potential PET-MAD (76 atoms): 56 s on 16 vCPUs (AMD EPYC).", "r²SCAN relaxation of a fault, with single points of it and of the perfect crystal, in the DFT code (76 atoms): 662 s on 16 vCPUs (AMD EPYC).", "r²SCAN relaxation of a fault under its strain or carriers, with single points of it and of the perfect crystal, in the DFT code (76 atoms): 739 s on 16 vCPUs (Intel Xeon).", "HSE06 single points on r²SCAN's structures, in the DFT code (76 atoms): 816 s on 32 vCPUs (AMD EPYC).", "PBEsol search for the perfect crystal's volume, in the DFT code (2 atoms): 3 s on 8 vCPUs (AMD EPYC).", "PBEsol single points on r²SCAN's structures, in the DFT code, 2 runs (76 atoms): 73 to 81 s each on 16 vCPUs (AMD EPYC, Intel Xeon).", "LDA search for the perfect crystal's volume, in the DFT code (2 atoms): 4 s on 8 vCPUs (AMD EPYC).", "LDA single points on r²SCAN's structures, in the DFT code, 2 runs (76 atoms): 49 to 83 s each on 16 vCPUs (AMD EPYC, Intel Xeon).", "TASK single points on r²SCAN's structures, in the DFT code, 2 runs (76 atoms): 65 to 106 s each on 16 vCPUs (AMD EPYC)."]}